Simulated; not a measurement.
{"formula": "AgBe4SbO7", "space_group": "P6_3mc", "property": "relaxed structure and formation energy", "method": {"name": "r²SCAN", "program": "dft", "known_error": "On oxides and halides in our tests, it missed measured formation enthalpies by 0.07 eV per atom and volumes by 1% on average. Its competing phases and elements may have used any of our builds. Put on one zero, their energies agreed within 0.13 meV per atom in nine of ten, but about one magnetic run in fifty ended in another state."}, "notes": ["A learned potential took the relaxation's first steps, and DFT finished it. No distortion of lower symmetry was looked for, except any that an order of spins or orbitals brings, so the crystal may be unstable against one.", "The values with spin–orbit coupling rest on a further run, with no atom moved. All the others leave it out.", "The hull is built from a list of measured and predicted phases of these elements, in the same method. Most of those were relaxed by a learned potential and then loosely by DFT, which in a few left the potential's cell as it was.", "In our tests the cohesive energies of 22 transition metals missed by 0.4 eV per atom on average, and a compound carries its elements' errors in proportion.", "A label such as Be1 counts that element's sites, in the structure's order.", "The formation energy is relative to fcc Ag, hcp Be, rhombohedral Sb and O₂ molecules.", "Our list of phases has no other structure of this formula, so none was compared.", "r²SCAN puts Cu's and Ag's filled d levels too high, so such a compound's gap is typically 0.8 to 1.5 eV too narrow, and can close."], "structure": {"cell": {"a": 5.456, "c": 8.892}, "sites": [["Ag", "2b", "1/3", "2/3", 0], ["Be", "2a", 0, 0, 0.0639], ["Be", "6c", 0.1656, 0.8344, 0.3116], ["Sb", "2b", "1/3", "2/3", 0.6247], ["O", "2a", 0, 0, 0.2496], ["O", "6c", 0.1615, 0.8385, 0.4964], ["O", "6c", 0.4954, 0.5046, 0.2535]], "relaxed_in": "r²SCAN", "before_relaxation": {"source": "a guess, made by putting other elements into another crystal's structure, and relaxing or resizing it with learned potentials", "space_group": "P6_3mc", "cell": {"a": 5.459, "c": 8.903}, "sites": [["Ag", "2b", "1/3", "2/3", 0], ["Be", "2a", 0, 0, 0.0639], ["Be", "6c", 0.1656, 0.8344, 0.3112], ["Sb", "2b", "1/3", "2/3", 0.624], ["O", "2a", 0, 0, 0.2493], ["O", "6c", 0.1611, 0.8389, 0.4958], ["O", "6c", 0.4953, 0.5047, 0.2534]]}}, "values": {"formation_energy_eV_per_atom": -2.288, "energy_above_hull_meV_per_atom": 0, "cohesive_energy_eV_per_atom": 5.4, "band_gap_eV": 3.03, "gap_is_direct": false, "least_direct_gap_eV": 3.07, "density_g_per_cm3": 5.47, "volume_Å3_per_atom": 8.82, "magnetic_order": "none", "formation_energy_with_spin_orbit_eV_per_atom": -2.284, "band_gap_with_spin_orbit_eV": 2.93, "least_direct_gap_with_spin_orbit_eV": 2.98, "dimensions_of_bonding": 3, "is_polar": true, "nearest_neighbours_Å": {"Be–O": 1.64, "Sb–O": 1.98, "Ag–O": 2.72}, "neighbours": {"Ag": "12 O (3 at 2.72 and 9 at 2.73 Å) [AgO₁₂ anticuboctahedron]", "Be1 and Be2": "4 O at 1.64 to 1.66 Å [BeO₄ tetrahedron]", "Sb": "6 O at 1.98 Å [SbO₆ octahedron]", "O1": "4 Be (1 at 1.65 and 3 at 1.66 Å)", "O2 and O3": "2 Be at 1.64 Å (113° apart), 1 Sb at 1.98 Å and 2 Ag at 2.72 to 2.73 Å"}, "shortest_distances_of_other_pairs_Å": {"Be–Be": 2.7, "Ag–Be": 3.19, "Be–Sb": 3.19, "Ag–Sb": 3.34}, "lowest_mixture_of_other_formulas": [{"formula": "BeO", "space_group": "P6_3mc", "share_of_atoms": 0.615, "formation_energy_eV_per_atom": -2.978, "structure_is_from": "the Materials Project"}, {"formula": "AgSbO3", "space_group": "Fd-3m", "share_of_atoms": 0.385, "formation_energy_eV_per_atom": -1.151, "structure_is_from": "the Materials Project"}], "energy_above_that_mixture_meV_per_atom": -13}, "notes_on_the_results": {"notes": ["Through its 12 O, Ag shares faces with 4 Sb, edges with 12 Be, and corners with 12 Ag. Through its 4 O, each Be shares edges with 3 Ag, and corners with 6 Be (Be–O–Be 109 to 113°) and 3 Sb. Through its 6 O, Sb shares faces with 4 Ag, and corners with 12 Be.", "The relaxed crystal is itself among the listed phases, one built by analogy with a form of NaBe₄SbO₇.", "No moments survive from a start with parallel spins.", "The band gap is indirect, from M to Γ. The least direct gap lies at Γ."]}, "run_times": {"relaxation_and_ground_state": ["The learned potential PET-MAD, first guess at the structure, which DFT may not use (26 atoms): 9 s on 4 vCPUs (Intel Xeon).", "r²SCAN single point, 2 runs (26 atoms): 10 s (48 k-points) and 26 s (75 k-points, spin-polarised) on 4 vCPUs (Intel Xeon).", "r²SCAN relaxation, 2 runs (26 atoms): 6 s (245 k-points, 2 steps) and 7 s (75 k-points, 6 steps) on 16 vCPUs.", "r²SCAN single point with band energies (26 atoms, 75 k-points, bands at 49 k-points): 16 s on 16 vCPUs (Intel Xeon).", "r²SCAN single point with band energies (26 atoms, 75 k-points, bands at 9 k-points): 14 s on 4 vCPUs (Intel Xeon).", "r²SCAN+SOC single point with band energies (26 atoms, 48 k-points, bands at 9 k-points): 13 s on 16 vCPUs (Intel Xeon).", "Together these used 15 vCPU-minutes."]}}